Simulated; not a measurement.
{"material": "amorphous Hf₈₈Si₁₂ oxide", "family": "amorphous high-κ oxides", "design": {"base": "Hf", "second": "Si", "second_percent": 12, "third": null, "third_percent": 0, "fourth": null, "fourth_percent": 0, "nitrogen": 0}, "nominal_atomic_percent": {"Hf": 29.33, "O": 66.67, "Si": 4.0}, "method": "One cell of this glass, which learned potentials quenched from the melt and DFT then relaxed. One cell's values scatter about the glass's. Springs kept the hot anions from pairing. So fast a quench leaves more disorder than a real glass has, and the composition may really crystallise or unmix. VASP then calculated the cells in r²SCAN+rVV10 at one k-point, without spin. A cell counts as relaxed if no force is over 0.15 eV/Å. A learned potential proposes how the ions follow a strain or a field, and directions in which it slides are pinned. That can leave one cell's modulus a fifth too high. The moduli are Voigt's averages, an upper bound. Neighbours are counted within 1.32 times the cation's usual distance to its three nearest anions, and their means are over the cations. The mean bond length averages each kind of bond's median. The formation energy is from the elements' crystals and molecules, whose runs had their own cutoff and k-meshes, with no correction. The electrons' responses are plain r²SCAN's. The spectrum is of independent electrons on a finer mesh, with the empty bands raised by HSE06's shift. Tauc's line is fitted where α is 30,000 to 200,000 per cm, and no gap is given where it ends well below the cells' lowest transitions. The index is at 633 nm, from ε∞ in a finite field, with that spectrum's dispersion.", "check_against_measurements": {"summary": "Against measurements on dense films and bulk glasses of oxides and oxynitrides, this method's mean error, and its root-mean-square error in a change, were: density 1% low and 5% (45 cases); Young's modulus 18% low and 21% (29 cases); index 1% high and 3% (34 cases); dielectric constant κ 3% low and 37% (76 cases); Tauc gap 13% low and 23% (31 cases, and 1 with no value). Over amorphous materials of all sorts, they were 1% high and 2% for 50 bond lengths, and 1% high and 13% for 53 coordination numbers. No formation energy or thermal conductivity was compared.", "properties": {"density": {"bar": "met", "least_change_taken_as_resolved": "12%"}, "Young's modulus": {"bar": "missed, with an error in a change of 21% (23% among films), against a bar of 11% and 64% for predicting no change", "least_change_taken_as_resolved": "26%"}, "refractive index": {"bar": "missed, with an error in a change of 4.1% among films, against a bar of 3.5% and 19% for predicting no change", "least_change_taken_as_resolved": "7%"}, "dielectric constant κ": {"bar": "missed, with an error in a change of 37% (45% among films), against a bar of 15% and 90% for predicting no change", "least_change_taken_as_resolved": "57%"}, "Tauc gap": {"bar": "missed, with an error in a change of 23%, against a bar of 9% and 39% for predicting no change", "least_change_taken_as_resolved": "26%"}, "mean bond length": {"bar": "missed, with an error in a change of 2.7% among films, against a bar of 2% and 22% for predicting no change", "least_change_taken_as_resolved": "4%"}, "mean coordination number": {"bar": "missed, with an error in a change of 13% (15% among films), against a bar of 10% and 69% for predicting no change", "least_change_taken_as_resolved": "17%"}}}, "atoms_in_the_cell": {"Hf": 29, "O": 66, "Si": 4}, "density_g_per_cm3": 8.955, "youngs_modulus_gpa": 152.741, "mean_coordination": 6.152, "mean_bond_length_angstrom": 2.068, "formation_energy_ev_per_atom": -3.636, "static_dielectric_constant": 17.559, "refractive_index": 2.065, "tauc_gap_ev": 5.547, "bulk_modulus_gpa": 130.69, "shear_modulus_gpa": 58.512, "electronic_dielectric_constant": 4.148, "hse06_gap_between_levels_at_gamma_ev": 5.164, "failures": [], "structure_from_the_learned_potential": {"cubic_cell_side_angstrom": 10.621, "positions_angstrom": {"Hf": [[7.107, 8.82, 8.427], [0.135, 5.901, 1.693], [4.519, 6.785, 6.404], [5.266, 6.359, 9.514], [2.69, 4.727, 4.559], [8.305, 2.218, 6.752], [7.571, 7.695, 4.171], [10.58, 6.941, 5.295], [5.115, 2.039, 1.634], [7.486, 0.25, 3.525], [4.972, 10.306, 5.664], [1.798, 1.059, 7.406], [4.919, 0.57, 8.784], [8.548, 6.327, 10.056], [6.834, 3.12, 9.486], [6.177, 8.968, 1.077], [2.654, 8.689, 3.959], [9.69, 1.794, 1.63], [9.589, 0.519, 9.167], [2.171, 1.225, 3.367], [7.702, 4.121, 2.529], [7.503, 5.409, 6.653], [3.707, 3.629, 7.708], [2.402, 1.105, 0.104], [10.242, 10.559, 5.131], [10.202, 9.127, 1.864], [2.897, 4.81, 0.919], [1.534, 6.076, 8.466], [2.662, 8.378, 0.128]], "O": [[5.499, 5.277, 7.546], [8.968, 9.434, 8.508], [10.408, 7.339, 3.052], [3.183, 1.92, 8.931], [9.437, 3.533, 5.831], [8.356, 0.785, 5.337], [0.378, 1.984, 4.369], [9.491, 0.128, 3.048], [1.671, 6.405, 0.222], [10.192, 5.291, 9.434], [1.456, 3.906, 8.852], [2.897, 8.118, 2.156], [10.108, 1.238, 7.179], [5.479, 1.767, 10.344], [6.108, 0.245, 2.0], [2.279, 2.745, 6.55], [1.984, 5.354, 2.67], [2.898, 5.472, 6.863], [1.14, 9.583, 0.691], [9.795, 3.991, 3.083], [4.664, 5.515, 1.619], [4.667, 7.822, 0.204], [5.275, 7.77, 8.047], [3.512, 10.195, 10.034], [0.713, 4.797, 4.953], [3.413, 2.917, 0.779], [3.431, 0.002, 4.333], [9.802, 2.631, 10.203], [7.947, 6.815, 8.077], [5.695, 3.387, 3.194], [6.788, 5.164, 9.999], [4.12, 8.5, 5.486], [5.782, 1.381, 4.738], [5.479, 2.562, 7.988], [8.112, 2.142, 2.928], [9.272, 0.169, 0.566], [7.885, 1.526, 8.699], [1.009, 9.85, 3.526], [6.987, 3.593, 5.492], [7.919, 8.886, 2.391], [6.203, 10.305, 7.331], [8.703, 6.131, 5.101], [5.567, 7.884, 2.8], [0.973, 0.718, 9.27], [3.702, 0.247, 7.131], [4.304, 6.015, 4.244], [7.151, 7.756, 10.352], [3.739, 5.043, 9.529], [2.586, 7.67, 8.825], [6.652, 9.435, 4.71], [0.836, 4.055, 0.783], [7.005, 3.147, 0.945], [8.816, 5.225, 1.191], [1.262, 10.228, 6.138], [6.393, 6.902, 5.662], [9.846, 7.498, 0.557], [6.814, 5.862, 3.173], [4.394, 3.682, 5.595], [9.381, 8.684, 5.089], [3.489, 0.745, 1.862], [2.884, 3.015, 3.587], [0.236, 6.77, 7.21], [7.992, 3.941, 7.967], [1.001, 1.493, 1.666], [1.907, 7.108, 4.895], [6.231, 9.957, 9.874]], "Si": [[5.222, 6.301, 2.912], [5.633, 3.016, 4.806], [10.39, 3.516, 4.563], [0.225, 3.862, 9.903]]}}, "structure_relaxed_by_dft": {"cubic_cell_side_angstrom": 10.556, "positions_angstrom": {"Hf": [[7.013, 8.807, 8.364], [0.344, 6.069, 1.636], [4.462, 6.753, 6.351], [5.484, 6.291, 9.385], [2.617, 4.708, 4.482], [8.173, 2.148, 6.779], [7.464, 7.636, 4.091], [10.457, 6.924, 5.193], [4.867, 1.878, 1.857], [7.318, 0.248, 3.424], [4.934, 10.254, 5.626], [1.861, 0.886, 7.254], [4.904, 0.662, 8.843], [8.582, 6.317, 10.114], [6.957, 3.091, 9.546], [6.026, 8.856, 1.066], [2.549, 8.675, 3.965], [9.468, 1.798, 1.471], [9.674, 0.32, 9.005], [2.016, 1.244, 3.391], [7.649, 4.087, 2.308], [7.468, 5.331, 6.572], [3.67, 3.62, 7.742], [2.161, 1.043, 0.112], [10.076, 10.511, 5.104], [10.129, 9.205, 1.84], [2.925, 4.719, 0.752], [1.472, 6.175, 8.352], [2.679, 8.391, 0.06]], "O": [[5.469, 5.243, 7.469], [8.924, 9.218, 8.339], [10.434, 7.437, 3.025], [3.102, 1.877, 8.917], [9.362, 3.553, 5.997], [8.193, 0.907, 5.194], [0.381, 1.952, 4.551], [9.33, 0.299, 3.001], [1.751, 6.408, 0.104], [10.07, 5.129, 9.321], [1.745, 4.134, 9.018], [2.831, 8.138, 2.14], [9.985, 1.07, 7.035], [5.625, 1.935, 0.029], [5.741, 0.021, 2.084], [2.206, 2.73, 6.614], [2.076, 5.362, 2.586], [2.839, 5.479, 6.877], [1.18, 9.65, 0.707], [9.347, 3.475, 3.216], [4.619, 5.41, 1.59], [4.609, 7.679, 0.111], [5.219, 7.781, 7.953], [3.589, 10.198, 10.131], [0.57, 4.756, 4.695], [3.288, 2.8, 0.784], [3.304, 0.055, 4.408], [10.488, 2.273, 9.889], [7.677, 6.649, 8.169], [5.59, 3.477, 3.126], [6.844, 5.043, 10.286], [4.085, 8.454, 5.39], [5.595, 1.401, 4.558], [5.466, 2.523, 8.057], [7.423, 1.995, 2.382], [9.226, 0.087, 0.461], [7.998, 1.496, 8.743], [0.899, 9.86, 3.48], [6.895, 3.523, 5.483], [7.839, 8.878, 2.346], [6.224, 10.376, 7.292], [8.631, 6.065, 4.994], [5.526, 7.753, 2.779], [1.122, 0.19, 8.981], [3.735, 0.134, 7.198], [4.278, 5.925, 4.24], [7.103, 7.691, 10.303], [4.002, 4.96, 9.513], [2.44, 7.81, 8.66], [6.551, 9.373, 4.68], [0.732, 4.132, 0.854], [8.327, 3.188, 0.515], [8.91, 5.503, 1.45], [1.21, 9.99, 6.01], [6.356, 6.845, 5.623], [9.928, 7.587, 0.442], [6.779, 5.763, 3.125], [4.309, 3.669, 5.585], [9.217, 8.64, 5.01], [3.248, 0.666, 1.897], [2.91, 2.981, 3.533], [0.068, 6.716, 7.122], [7.852, 3.894, 7.939], [0.865, 1.569, 1.723], [1.891, 7.005, 4.868], [6.222, 9.942, 9.841]], "Si": [[5.175, 6.165, 2.889], [5.534, 3.047, 4.732], [10.189, 3.417, 4.638], [0.367, 3.829, 9.848]]}}, "run_times": ["melt and quench on the learned potential PET-MAD-S 1.6 (with VASP's single points, to correct its pressure), 6 runs (99 atoms): 3,299 to 7,739 s each on 4 vCPUs (AMD EPYC, Intel Xeon).", "r²SCAN+rVV10 relaxation in VASP, 6 runs (99 atoms): 242 to 2,889 s each on 16 vCPUs (AMD EPYC, Intel Xeon).", "r²SCAN response to a field in VASP, 4 runs (99 atoms): 1,080 to 3,449 s each on 16 vCPUs (AMD EPYC, Intel Xeon).", "r²SCAN+rVV10 force constants in VASP, 4 runs (99 atoms): 465 to 648 s each on 16 vCPUs (AMD EPYC, Intel Xeon).", "r²SCAN+rVV10 elastic constants in VASP, 6 runs (99 atoms): 798 to 1,138 s each on 16 vCPUs (AMD EPYC, Intel Xeon).", "HSE06 levels in VASP, 4 runs (99 atoms): 181 to 252 s each on 16 vCPUs (AMD EPYC, Intel Xeon).", "r²SCAN optical spectrum in VASP, 4 runs (99 atoms): 606 to 772 s each on 16 vCPUs (AMD EPYC, Intel Xeon)."]}